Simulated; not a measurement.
{"solid": "V3Al", "about": "A crystal that was calculated as a possible film or rival in conductors' atomic layer deposition. It may be unstable, or no solid at these temperatures. It was relaxed from a database's structure, with no shaking. No other forms were searched, so this needn't be the lowest or the usual one.", "method": "Plane-wave PAW DFT, with no Hubbard U or spin–orbit coupling. rev-vdW-DF2 made the structures, and the other functionals are single points on those. Each energy had a search for lower electronic states, and is extrapolated to no smearing. optB88-vdW is close kin to rev-vdW-DF2, so their agreement shows little, and RPBE has no dispersion, which leaves layered and molecular crystals strained or unbound. Every functional's thermal terms come from rev-vdW-DF2's harmonic phonons (by phonopy), at a fixed volume, with no electronic, magnetic or configurational entropy. Melting, sublimation and other changes of phase are ignored.", "lab_check": "Against 26 measured enthalpies of formation of silicides and aluminides, the mean absolute error was 0.032 eV an atom (5.9% of the mean size) in rev-vdW-DF2, 0.046 (8.6%) in r²SCAN+rVV10, 0.049 (9.1%) in optB88-vdW and 0.026 (4.8%) in RPBE. In rev-vdW-DF2, 226 differences between them of over 0.1 eV an atom (0.29 on average) were 15% off, and 100% had the right sign. So rev-vdW-DF2 met our pass mark (0.07 eV an atom and 15%, with differences under 50% off and 85% right in sign). Other solids weren't checked.", "formation_in_eV_an_atom": {"from": "solid V and solid Al", "static_energy": {"rev-vdW-DF2": -0.125, "r²SCAN+rVV10": -0.167, "optB88-vdW": -0.127, "RPBE": -0.138}, "agreement_on_that": "The methods agree on the sign, and range over 0.04 eV an atom, or 30% of their mean.", "enthalpy_at_298_K": {"rev-vdW-DF2": -0.123, "r²SCAN+rVV10": -0.166, "optB88-vdW": -0.126, "RPBE": -0.137}, "free_energy_at_200_°C": {"rev-vdW-DF2": -0.133, "r²SCAN+rVV10": -0.175, "optB88-vdW": -0.135, "RPBE": -0.146}, "free_energy_at_300_°C": {"rev-vdW-DF2": -0.134, "r²SCAN+rVV10": -0.177, "optB88-vdW": -0.137, "RPBE": -0.148}, "free_energy_at_400_°C": {"rev-vdW-DF2": -0.136, "r²SCAN+rVV10": -0.179, "optB88-vdW": -0.139, "RPBE": -0.15}}, "in_rev-vdW-DF2": {"space_group": "Pm-3n (223)", "volume_in_Å³_an_atom": 13.64, "shortest_distances_in_Å": {"Al–V": 2.671, "V–V": 2.389}, "structure": {"cell": {"a_Å": 4.779, "b_Å": 4.779, "c_Å": 4.779, "alpha": 90.0, "beta": 90.0, "gamma": 90.0}, "fractional_positions": "Al 0.0000 0.0000 0.0000; Al 0.5000 0.5000 0.5000; V 0.2500 0.0000 0.5000; V 0.7500 0.0000 0.5000; V 0.0000 0.5000 0.2500; V 0.0000 0.5000 0.7500; V 0.5000 0.7500 0.0000; V 0.5000 0.2500 0.0000"}, "phonons": {"atoms_in_the_supercell": 32, "highest_in_cm⁻¹_with_no_LO–TO_splitting": 351, "zero_point_energy_in_eV_an_atom": 0.035, "entropy_at_298_K_in_J/K_a_mole_of_formula_units": 129.1}}, "moments_in_μB": {"rev-vdW-DF2": {"largest_on_an_atom": 0.23, "net_a_formula_unit": 0.74}, "r²SCAN+rVV10": {"largest_on_an_atom": 0.56, "net_a_formula_unit": 1.76}, "optB88-vdW": {"largest_on_an_atom": 0.25, "net_a_formula_unit": 0.81}, "RPBE": {"largest_on_an_atom": 0.33, "net_a_formula_unit": 1.07}}, "doubts": ["Only collinear magnetic orders that fit this cell were searched.", "Some of these results are doubtful; see the notes after them."], "notes_on_the_results": {"doubts": ["7.7% of its modes are imaginary, down to 114i cm⁻¹, so either this structure would distort or the supercell or its k-mesh is too small. They count as 50 cm⁻¹, which makes its entropy doubtful."]}, "run_times": ["rev-vdW-DF2 relaxation of a crystal (8 atoms): 30 s on 16 vCPUs (Intel Xeon).", "rev-vdW-DF2 single point, with a search for lower electronic states (8 atoms): 15 s on 16 vCPUs (AMD EPYC).", "r²SCAN+rVV10 single point, with a search for lower electronic states (8 atoms): 46 s on 16 vCPUs (AMD EPYC).", "optB88-vdW single point, with a search for lower electronic states (8 atoms): 15 s on 16 vCPUs (AMD EPYC).", "RPBE single point, with a search for lower electronic states (8 atoms): 12 s on 16 vCPUs (AMD EPYC).", "rev-vdW-DF2 forces for phonopy's finite displacements, in the DFT code (32 atoms): 113 s on 16 vCPUs (Intel Xeon)."]}